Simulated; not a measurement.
{"formula": "HgV4Te8", "space_group": "F-43m", "property": "orbital make-up of the electronic states", "method": {"name": "r²SCAN+rVV10, with Löwdin's projections of the states", "program": "our DFT code", "known_error": "In our tests on 61 crystals, our DFT code and VASP agreed within 0.05 eV on a centre and 1 point on a share nine times in ten, but another choice of orbitals often changes a share by 10 to 60% of itself, and typically moves a centre by 0.1 eV, or by 0.3 for an early metal's d and 0.7 for a metal's p."}, "notes": ["Our DFT code projects the states on free atoms' orbitals, made orthogonal by Löwdin's method, and our own script averages over energy, so counts and shares are approximate.", "A shell's centre is the mean energy of the middle 80% of its filled states, over all its element's atoms, and its marks are the means around their 10% and 90% points. Its count includes its share of the bonds, so a formally empty shell has one too.", "Energies are from the Fermi level, and states are counted down to −17 eV. A shell may have gaps between its marks, so its centre is a mean and needn't be a level. Weight in a distant band can pull a mark far out, and the centre too.", "Densities of states are of both spins, and are converged to about 5%, except beside narrow peaks and in dips. Those at the Fermi level are averaged over about 0.1 eV, so beside a steep edge they take in its tail.", "The rest of the states lies in shells that aren't named, such as most elements' outer s, or in no orbital, as between the atoms. Most metals' empty p shells aren't projected on, so their neighbours' counts and shares take in part of that weight.", "These states are calculated without spin–orbit coupling, which would split Hg 5d and Te 5p.", "The remaining notes are on the crystal's structure and ground state.", "r²SCAN+rVV10 can give a metal moments that are too large, or that the real one lacks, and can choose the wrong order."], "structure": {"cell": {"a": 11.159}, "sites": [["Hg", "4a", 0, 0, 0], ["V", "16e", 0.3916, 0.3916, 0.3916], ["Te", "16e", 0.1413, 0.1413, 0.1413], ["Te", "16e", 0.6295, 0.6295, 0.6295]], "relaxed_in": "r²SCAN+rVV10", "starting_structure": "a calculated one from the Alexandria database"}, "values": {"filled_shells": {"Hg 5d": {"electrons_per_atom": 9.9, "centre_eV": -7.54, "lower_mark_eV": -7.9, "upper_mark_eV": -6.7}, "V 3d": {"electrons_per_atom": 3.8, "centre_eV": -1.98, "lower_mark_eV": -4.3, "upper_mark_eV": -0.9}, "Te 5s": {"electrons_per_atom": 1.8, "centre_eV": -11.48, "lower_mark_eV": -12.5, "upper_mark_eV": -8.3}, "Te 5p": {"electrons_per_atom": 4.4, "centre_eV": -3.02, "lower_mark_eV": -5.2, "upper_mark_eV": -1.2}}, "states_at_the_fermi_level_per_eV_per_atom": null, "mean_states_per_eV_per_atom_in_ranges_from_the_fermi_level": {"−1.5 to 0 eV": 0.58, "−0.3 to 0 eV": 0.085, "0 to 0.3 eV": 0.9, "0 to 1.5 eV": 0.69}, "shares_at_the_fermi_level_percent": {"V 3d": 74, "Te 5p": 24, "the rest": 2}, "states_at_the_fermi_level_per_eV_per_atom_of_its_element": null}, "ground_state": {"method": "r²SCAN+rVV10", "program": "our DFT code", "energy_above_hull_meV_per_atom": 51, "magnetic_order": "ferromagnetic"}, "notes_on_the_results": {"notes": ["No value is given for the states at the Fermi level, since the states vary too steeply with energy there for an average to describe them.", "Within 1.5 eV of the Fermi level the density of states, per eV and atom and averaged over about 0.1 eV, is highest (1.35) at −1.20 eV. Within 1.5 eV of the Fermi level it is lowest (0.094) at −0.20 eV."]}, "run_times": {"this_property": ["Our DFT code, r²SCAN+rVV10 single point with density of states (13 atoms, 6×6×6 k-mesh, 10×10×10 k-mesh for the density of states, spin-polarised): 2.0 min on 16 vCPUs (Intel Xeon)."]}}